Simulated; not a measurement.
{"film": "amorphous In–Ga–Zn oxide (In:Ga:Zn = 1:1:2)", "defect": "an oxygen vacancy", "method": "Plane-wave PAW DFT in VASP 6.6.1, with the potentials In_d, Ga_d_GW, Zn, O and H, at 450 eV, in a periodic amorphous cell of about 72 metal atoms, made self-consistent at the one k-point (¼, ¼, ¼). Each run begins with a rough one in PBEsol, which in a charged cell gives a BRMIX warning, as it starts from neutral atoms. Every run is a single point at a structure that r²SCAN relaxed in our DFT code, in a cell that a learned potential had quenched. A defect's structure is a minimum from a search about one site. It needn't be the lowest there, nor its charge the stable one. The cell has one defect for about 100 O, and a uniform background cancels any charge. Its O are matched to the perfect film's by the least movement, which also names any vacant site, and a distance from the defect is from the nearest of that site and its H. r²SCAN and LAK are meta-GGAs, and HSE06 is a screened hybrid. A hyperfine coupling, as ESR or ENDOR sees it, is between the cell's one unpaired electron and a nucleus, with the atoms at rest, scalar relativity and no spin–orbit coupling. It has an isotropic (Fermi contact) part and a dipolar one, and its principal values include both. The core's polarisation is included for O, and left out for the metals. The nuclear g-factors are 5.586 for ¹H, −0.758 for ¹⁷O, 1.231 for ¹¹⁵In, 1.344 for ⁶⁹Ga and 0.350 for ⁶⁷Zn, from PySCF's table. An atom's spin is that within its own sphere, so the atoms' spins add up to less than one, and H's small sphere holds only about 37% of a neutral H atom's. The spread is the share of the atoms over which the spin lies, by the participation ratio of their spins' sizes. The pattern's standard deviation is that in field of all the ESR lines together, resolved splittings included, from the couplings of all the cell's In, Ga and H, taken as those isotopes, over all directions, at a g of 2 and in a much greater field. It isn't one line's width, and where one nucleus gives most of it, ESR may see separate lines. In, Ga and Zn count as bonded to O within 2.65, 2.35 and 2.5 Å, and to H within 2.45, 2.2 and 2.25, and H to O within 1.3.", "film's_making": "The film is modelled by 8 cubic, periodic and stoichiometric cells of 162 atoms, with no surface and no hydrogen of their own. A learned potential cooled each from a melt, at 30 K/ps from 1,900 to 700 K, at no pressure. Most compositions were cooled more slowly, but those like this one then tend to crystallise. r²SCAN relaxed the cells to zero pressure, though a cube keeps a shear stress of about 1 GPa, and aged them: it put a vacancy (neutral, and +2) or a proton at each O, or a hydride beside each metal atom, relaxed, undid that and relaxed again, and kept any form that was over 0.04 eV lower with no O–O or metal–metal bond. A wider search can still find lower ones. A sputtered or ALD film isn't made so, and its structure may differ.", "known_errors": "Such a form is almost never the stable one, and many sites have none. Of about 2,100, 99% lay over the mean of the two neighbouring charges in HSE06, and a neutral H atom by 1.7 to 3.2 eV. In eight small radicals in r²SCAN, each element's largest principal values were on average within 3% of those of PySCF with all electrons. In another, whose spin lies in a p orbital of O, r²SCAN's isotropic part there was 50% too large, and HSE06's 4%. At a Zn with spin in its d shell, the core's term that is left out can exceed the isotropic coupling. In six defects' cells in r²SCAN, four k-points moved the largest isotropic coupling by at most 3%, though in three the gap closed, so a larger cell, which wasn't tried, might not hold the electron so. LAK's and HSE06's values are at r²SCAN's structure, and would differ at their own. No second code has repeated a film.", "lab_check": "Against the largest principal values at ten nuclei, of interstitial Zn in ZnSe, H in CaF₂, muonium in MgO and the radicals ZnH, GaO and InO, HSE06's median miss was 5%, with eight within 30%, which passes our bars of 15% and three quarters. r²SCAN's was 5%, and LAK's 6%. But the only Ga and In among them, in GaO and InO, were 46 and 68% too small in HSE06, 30 and 44% in r²SCAN, and 10 and 12% in LAK. We found no measured coupling of a vacancy, or in a film.", "series": "Hyperfine couplings: oxygen vacancies in amorphous In–Ga–Zn oxide (In:Ga:Zn = 1:1:2)", "cell": {"name": "cell 5, site 159", "atoms_with_no_defect": "In18 Ga18 Zn36 O90", "side_Å": 12.83, "film's_density_g/cm³": 5.67}, "charge": "+1", "metals_about_the_vacant_site_in_the_perfect_film": "Ga2Zn", "atoms_within_4_Å_of_the_defect_or_described_below,_by_their_numbers_in_this_cell,_xyz_in_Å": "the vacant site: 0.00 0.00 0.00; Ga 27: 1.27 -0.03 0.99; Ga 21: -1.49 0.82 1.12; Zn 63: -0.07 -1.80 -1.49; O 119: -2.02 -0.85 1.49; O 109: 2.12 -1.64 0.56; O 147: 0.18 2.73 -0.69; O 136: -2.43 1.73 -0.16; O 122: 1.09 0.16 2.84; O 110: 2.67 1.20 0.91; O 98: -1.75 -1.35 -2.23; O 134: 2.30 0.98 -2.10; O 137: -0.15 -3.28 -0.27; O 158: -1.24 1.87 2.61; Zn 45: 0.82 2.28 -2.48; O 76: 1.37 -1.69 -2.77; Ga 29: 1.22 -3.19 1.05; Zn 39: -1.84 0.37 -3.10; Ga 26: 3.52 1.30 -0.73; Zn 68: -1.60 3.54 -0.50; O 95: 0.34 -2.95 2.65; In 14: 2.86 1.37 3.10; Zn 48: 4.08 -2.06 0.27", "electrons": "one more than O²⁻, OH⁻, H⁻ and H₂ need", "spin's_spread": {"r²SCAN": 0.048, "LAK": 0.047, "HSE06": 0.04}, "atom_with_the_most_spin_in_its_sphere": {"r²SCAN": "Ga 27", "LAK": "Ga 27", "HSE06": "Ga 27"}, "nuclei,_which_are_any_H_and_the_atoms_with_the_most_spin_or_contact_density": [{"nucleus": "⁶⁹Ga of atom 27", "neighbours": "O at 1.87, 1.87 and 1.87 Å; nearest metal Ga at 2.90 Å", "from_the_defect_Å": 1.61, "in_the_perfect_film": "O at 1.80, 1.84, 1.85 and 1.86 Å; nearest metal In at 2.95 Å", "moved_from_there_Å": 0.22, "spin_in_s,_p_and_d": {"r²SCAN": "0.092 0.107 0.005", "LAK": "0.095 0.106 0.003", "HSE06": "0.097 0.113 0.007"}, "isotropic_coupling_MHz": {"r²SCAN": 1762, "LAK": 1837, "HSE06": 1829}, "principal_values_MHz": {"r²SCAN": [1693, 1694, 1899], "LAK": [1763, 1764, 1982], "HSE06": [1755, 1757, 1976]}}, {"nucleus": "¹⁷O of atom 119", "neighbours_(and_how_many_O_each_metal_has)": "Ga at 1.79 Å (3 O), Zn at 1.96 Å (4 O), Zn at 2.00 Å (4 O)", "from_the_defect_Å": 2.65, "in_the_perfect_film": "Ga at 1.81 Å (4 O), Zn at 1.92 Å (4 O), Zn at 1.93 Å (5 O)", "moved_from_there_Å": 0.19, "spin_in_s,_p_and_d": {"r²SCAN": "0.004 0.069 0.000", "LAK": "0.004 0.070 0.000", "HSE06": "0.004 0.063 0.000"}, "isotropic_coupling_MHz": {"r²SCAN": -33.3, "LAK": -37.4, "HSE06": -33.0}, "principal_values_MHz": {"r²SCAN": [-19.2, -20.0, -60.6], "LAK": [-24.0, -24.6, -63.5], "HSE06": [-20.0, -20.6, -58.4]}}, {"nucleus": "¹⁷O of atom 122", "neighbours_(and_how_many_O_each_metal_has)": "Ga at 1.87 Å (3 O), Zn at 1.97 Å (4 O), In at 2.16 Å (5 O), Zn at 2.32 Å (5 O)", "from_the_defect_Å": 3.04, "in_the_perfect_film": "Ga at 1.86 Å (4 O), Zn at 1.97 Å (4 O), In at 2.15 Å (5 O), Zn at 2.31 Å (5 O)", "moved_from_there_Å": 0.08, "spin_in_s,_p_and_d": {"r²SCAN": "0.005 0.066 0.000", "LAK": "0.005 0.067 0.000", "HSE06": "0.005 0.065 0.000"}, "isotropic_coupling_MHz": {"r²SCAN": -38.9, "LAK": -42.1, "HSE06": -40.0}, "principal_values_MHz": {"r²SCAN": [-25.7, -25.8, -65.3], "LAK": [-29.3, -29.6, -67.4], "HSE06": [-26.6, -26.8, -66.6]}}, {"nucleus": "⁶⁹Ga of atom 21", "neighbours": "O at 1.79, 1.82 and 1.84 Å; nearest metal Ga at 2.90 Å", "from_the_defect_Å": 2.04, "in_the_perfect_film": "O at 1.81, 1.85, 1.88 and 1.89 Å; nearest metal Ga at 3.05 Å", "moved_from_there_Å": 0.18, "spin_in_s,_p_and_d": {"r²SCAN": "0.009 0.029 0.013", "LAK": "0.007 0.028 0.013", "HSE06": "0.011 0.034 0.013"}, "isotropic_coupling_MHz": {"r²SCAN": 157, "LAK": 139, "HSE06": 187}, "principal_values_MHz": {"r²SCAN": [132, 133, 208], "LAK": [111, 112, 195], "HSE06": [159, 160, 241]}}, {"nucleus": "⁶⁷Zn of atom 48", "neighbours": "O at 1.91, 1.93, 2.02 and 2.32 Å; nearest metal Zn at 3.11 Å", "from_the_defect_Å": 4.58, "in_the_perfect_film": "O at 1.89, 1.93, 1.95 and 2.44 Å; nearest metal Zn at 3.11 Å", "moved_from_there_Å": 0.13, "spin_in_s,_p_and_d": {"r²SCAN": "0.002 0.003 0.002", "LAK": "0.002 0.003 0.002", "HSE06": "0.002 0.003 0.001"}, "isotropic_coupling_MHz": {"r²SCAN": 8.5, "LAK": 7.8, "HSE06": 7.9}, "principal_values_MHz": {"r²SCAN": [7.6, 8.1, 9.9], "LAK": [6.8, 7.3, 9.2], "HSE06": [7.2, 7.5, 9.1]}}, {"nucleus": "¹¹⁵In of atom 14", "neighbours": "O at 2.04, 2.11, 2.13, 2.16 and 2.21 Å; nearest metal Ga at 2.99 Å", "from_the_defect_Å": 4.44, "in_the_perfect_film": "O at 2.04, 2.10, 2.13, 2.15 and 2.20 Å; nearest metal Ga at 2.95 Å", "moved_from_there_Å": 0.04, "spin_in_s,_p_and_d": {"r²SCAN": "0.002 0.001 0.000", "LAK": "0.002 0.000 0.000", "HSE06": "0.002 0.001 0.000"}, "isotropic_coupling_MHz": {"r²SCAN": 60.1, "LAK": 48.0, "HSE06": 58.9}, "principal_values_MHz": {"r²SCAN": [58.8, 59.1, 62.6], "LAK": [46.6, 47.2, 50.2], "HSE06": [57.4, 57.7, 61.6]}}], "ESR_pattern's_standard_deviation_mT": {"whole": {"r²SCAN": 71.1, "LAK": 73.9, "HSE06": 73.8}, "without_the_nucleus_that_adds_most": {"r²SCAN": 9.0, "LAK": 7.6, "HSE06": 9.8}}, "run_times": ["r²SCAN single point with spin, and hyperfine couplings, in VASP (161 atoms): 2,406 s on 16 vCPUs (AMD EPYC).", "LAK single point with spin, and hyperfine couplings, in VASP (161 atoms): 2,229 s on 16 vCPUs (AMD EPYC).", "HSE06 single point with spin, and hyperfine couplings, in VASP (161 atoms): 3,905 s on 32 vCPUs (AMD EPYC)."]}